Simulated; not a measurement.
{"formula": "CsMn(CN)3", "space_group": "Fm-3m", "property": "dielectric response", "method": {"name": "r²SCAN+U (U = 1.7 eV on Mn) finite displacements for the vibrations and the Born charges, by forces and Berry phases, and HSE06 perturbation theory for the electronic permittivity, at 0 K, in its magnetic order and averaged over that order's domains", "program": "dft", "known_error": "In our tests of this method on magnetic insulators in which HSE06 gave a value, most of them with a U, the electronic permittivity was typically 5% from the measured one (12 crystals, whose mean errors reached 10%), and the static one typically 7% (15, many measured at room temperature, whose mean errors reached 21%)."}, "notes": ["Perturbation theory here doesn't take r²SCAN with spin, so the electronic permittivity is HSE06's, on the same structure.", "HSE06, or a U, can also open a gap in a crystal that is really a metal, and an insulator's response then doesn't apply to it.", "The indices and the reflectance, at normal incidence, hold well below the gap and above the vibrations, and the polarisability is by Clausius and Mossotti's relation. A single permittivity is a mean over directions, and the single index and the reflectance follow from the mean electronic permittivity. The principal indices are listed lowest first, and the birefringence is their spread.", "Tensors have x along a and y in the plane of a and b.", "The listed frequencies are harmonic, at Γ and transverse, with each degenerate set given once. Stability away from Γ wasn't calculated.", "The static permittivity is for a cell that keeps its shape, so it leaves out any part from a piezoelectric strain.", "The remaining notes are on the crystal's structure and ground state.", "Without a U, r²SCAN can turn an insulating salt or complex with moments into a metal.", "r²SCAN can give a metal moments that are too large, or that the real one lacks, and can choose the wrong order."], "caution": "Some of these results are doubtful; see the notes after them.", "values": {"static_permittivity": 9.83, "electronic_permittivity": 4.69, "ionic_permittivity": 5.13, "refractive_index": 2.17, "principal_refractive_indices": [2.075, 2.205, 2.217], "birefringence": 0.142, "reflectance_below_the_gap": 0.136, "electronic_polarisability_Å3_per_formula_unit": 16.9, "static_permittivity_tensor": [[10.5, 0, 0], [0, 10.4, 0], [0, 0, 8.58]], "electronic_permittivity_tensor": [[4.92, 0, 0], [0, 4.86, 0], [0, 0, 4.31]], "born_charges_e": [{"site": "Cs", "mean": 1.35, "tensor": [[1.36, 0, 0], [0, 1.34, 0], [0, 0, 1.35]]}, {"site": "Mn1", "mean": 4.9, "tensor": [[5.49, 0, 0], [0, 5.44, 0], [0, 0, 3.76]]}, {"site": "Mn2", "mean": -5.55, "tensor": [[-5.9, 0, 0], [0, -5.78, 0], [0, 0, -4.98]]}, {"site": "C1", "mean": 1.54, "tensor": [[0.32, 0, 0], [0, 0.34, 0], [0, 0, 3.95]]}, {"site": "C2", "mean": 1.87, "tensor": [[2.61, -2.24, 0], [-2.07, 2.64, 0], [0, 0, 0.36]]}, {"site": "N1", "mean": -1.81, "tensor": [[-0.48, 0, 0], [0, -0.81, 0], [0, 0, -4.14]]}, {"site": "N2", "mean": -2.24, "tensor": [[-3.1, 2.26, 0], [2.18, -2.99, 0], [0, 0, -0.63]]}], "infrared_active_frequencies_cm-1": [60, 61, 61, 239, 252, 256, 260, 261, 335, 356, 358, 504, 507, 528, 535, 542, 613, 618, 622, 2034, 2037, 2057], "permittivity_that_each_adds": [0.98, 0.97, 0.98, 0.0, 0.44, 0.07, 0.2, 0.39, 0.21, 0.14, 0.1, 0.0, 0.0, 0.03, 0.07, 0.08, 0.06, 0.05, 0.06, 0.12, 0.11, 0.08], "other_optical_frequencies_cm-1": [48, 48, 49, 86, 88, 90, 258, 303, 308, 309, 360, 361, 361, 502, 514, 529, 530, 535, 536, 538, 2008, 2069, 2150], "highest_polar_longitudinal_frequency_cm-1": 2111}, "structure": {"cell": {"a": 10.053}, "sites": [["Cs", "8c", 0.25, 0.25, 0.25], ["Mn", "4a", 0, 0, 0], ["Mn", "4b", 0.5, 0.5, 0.5], ["C", "24e", 0.1902, 0, 0], ["N", "24e", 0.3071, 0, 0]], "relaxed_in": "r²SCAN", "starting_structure": "a measured one from the Crystallography Open Database"}, "ground_state": {"method": "r²SCAN", "program": "dft", "energy_above_hull_meV_per_atom": 95, "magnetic_order": "ferromagnetic"}, "notes_on_the_results": {"notes": ["In r²SCAN the gap is under 0.3 eV, so the crystal was relaxed again in r²SCAN+U, with a U of 1.7 eV on Mn. These results are for that crystal, and the structure that is given is the one from which it began. The new cell is 1.2% larger, with the space group Immm, and its gap on the k-mesh is 0.77 eV. Any axes, sites and symmetries in these results are that group's.", "Of the 5.13 that the ions add to the mean permittivity, 0.98 comes from the vibration at 60 cm⁻¹ (kinetic energy 50% Cs, 21% Mn, 16% N and 13% C), 0.98 from that at 61 cm⁻¹ (50% Cs, 22% Mn, 16% N and 13% C) and 0.97 from that at 61 cm⁻¹ (50% Cs, 21% Mn, 16% N and 13% C). The polar vibrations' mean frequency, weighted by what each adds and taken over inverse squares, is 79 cm⁻¹.", "The lowest optical vibration's kinetic energy is 100% Cs, and the highest one's 53% C and 47% N.", "The crystal has no gap in r²SCAN, and a separate run found one of 1.53 eV in HSE06.", "Where the gap without exact exchange is narrow or closed, as it is here, HSE06's electronic permittivity can be far off.", "For comparison, the crystal was relaxed again and calculated wholly in PBEsol, with a U of 3.9 eV on Mn. Against the new cell's, its volume there is 1.2% smaller. Its gap on the k-mesh is then 1.09 eV. That gives a mean electronic permittivity of 5.16 and a static one of 11.5, with the lowest vibration at 41 cm⁻¹. That relaxation, and any run in PBEsol with phonons or Berry phases, count in this record's times, but not in its values.", "The remaining notes are on the crystal's structure and ground state.", "Its volume ends 15% smaller than in the measured structure from which it began, which is beyond the usual error.", "An atom of Mn has a shortest bond of 1.94 Å, against 2.19 in the starting structure. So it may have ended in a lower spin state than the real crystal's, and then the structure, moments and gap aren't the real one's."]}, "run_times": {"this_property": ["r²SCAN+U single point, 6 runs (16 atoms, spin-polarised): from 11 s (3×3×3 k-mesh, light settings) to 35 s (48 k-points) on 4 vCPUs (Intel Xeon), summing to 2.5 min.", "r²SCAN+U single point (16 atoms, 192 k-points, spin-polarised): 35 s on 16 vCPUs (Intel Xeon).", "r²SCAN+U search for the lowest filling of the orbitals, 3 runs (16 atoms, 2×2×2 k-mesh, spin-polarised, light settings): 13 s to 6.1 min each on 4 vCPUs (Intel Xeon), summing to 10 min.", "r²SCAN+U relaxation, 3 runs (16 atoms, spin-polarised): from 19 s (144 k-points, 2 steps) to 42 s (75 k-points, 8 steps) on 16 vCPUs (Intel Xeon), summing to 98 s.", "r²SCAN+U single point with band energies, 2 runs (16 atoms, 144 k-points, spin-polarised): 24 s (bands at 26 k-points) and 38 s (bands at 147 k-points) on 16 vCPUs (Intel Xeon).", "r²SCAN+U finite-difference Γ-point phonons with their ground state, 2 runs (16 atoms, spin-polarised): 11 min (96 k-points) and 37 min (7×7×7 k-mesh) on 16 vCPUs (Intel Xeon).", "r²SCAN+U single point with Berry-phase polarisation, 30 runs (16 atoms, 6×6×6 k-mesh, spin-polarised): 25 s to 2.2 min each on 16 vCPUs, summing to 36 min.", "HSE06 single point (16 atoms, 3×3×3 k-mesh, spin-polarised): 4.1 min on 16 vCPUs (AMD EPYC).", "HSE06 DFPT permittivity and Born charges with their ground state (16 atoms, 3×3×3 k-mesh, further k-points of its own for the field's response, spin-polarised): 32 min on 32 vCPUs (Intel Xeon).", "PBEsol+U single point, 4 runs (16 atoms, spin-polarised): from 9 s (3×3×3 k-mesh, light settings) to 23 s (48 k-points) on 4 vCPUs (Intel Xeon), summing to 68 s.", "PBEsol+U search for the lowest filling of the orbitals, 2 runs (16 atoms, 2×2×2 k-mesh, spin-polarised, light settings): 12 s to 4.8 min each on 4 vCPUs (Intel Xeon).", "PBEsol+U relaxation, 2 runs (16 atoms, spin-polarised): 14 s (48 k-points, 7 steps) and 14 s (144 k-points, 2 steps) on 16 vCPUs (Intel Xeon).", "PBEsol+U single point with band energies, 3 runs (16 atoms, 144 k-points, spin-polarised): from 8 s (bands at 64 k-points) to 17 s (bands at 82 k-points) on 16 vCPUs, summing to 39 s.", "PBEsol+U DFPT Γ-point phonons, permittivity and Born charges with their ground state (16 atoms, 108 k-points, 432-point k-mesh for the field's response in a reduced basis, 1,200-point k-mesh for the sum of the electric susceptibility, spin-polarised): 17 min on 16 vCPUs (Intel Xeon).", "Together these used 48 vCPU-hours."]}}